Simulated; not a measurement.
{"material": "amorphous Si₇₆Al₂₄ oxynitride with 5% N", "nominal_atomic_percent": {"Al": 8.47, "N": 3.24, "O": 61.48, "Si": 26.82}, "how_its_cells_were_made": "The learned potential PET-MAD-S 1.6 cooled 6 melts of about 102 atoms (starting temperature 4200 to 4500 K) at 93 to 99 K/ps, with its pressure corrected to DFT's, to 45% of their starting temperature, and then to 300 K in a few ps. VASP, in r²SCAN+rVV10 without spin, then relaxed each glass's atoms and volume at 0 K. Springs kept the hot anions from pairing. So fast a quench leaves more disorder than a real glass has, and the composition may really crystallise or unmix.", "cell": "Number 5 of 6. One cell's values scatter about the glass's.", "atoms_in_the_cell": {"Al": 8, "N": 4, "O": 62, "Si": 28}, "structure": {"method": "A learned potential's quench, last relaxed in r²SCAN+rVV10 by our DFT code.", "cubic_cell_side_angstrom": 11.274, "positions_angstrom": {"Al": [[0.5, 4.71, 0.54], [8.98, 3.91, 1.32], [0.85, 9.26, 3.55], [10.41, 1.94, 10.65], [4.68, 3.13, 7.44], [3.1, 5.05, 5.2], [3.28, 0.53, 8.15], [5.09, 1.95, 1.94]], "N": [[4.67, 1.91, 0.1], [3.16, 6.82, 9.15], [2.52, 1.39, 9.61], [6.94, 9.13, 6.34]], "O": [[1.62, 3.5, 8.43], [6.71, 1.26, 1.84], [5.39, 6.11, 2.1], [1.13, 7.59, 3.15], [1.24, 1.59, 2.68], [4.63, 9.52, 4.97], [8.98, 10.48, 7.72], [9.53, 4.97, 4.93], [0.08, 2.97, 4.33], [10.02, 5.12, 0.37], [8.23, 10.38, 1.92], [2.8, 6.3, 6.41], [11.2, 0.27, 6.93], [5.66, 4.46, 0.09], [6.66, 8.47, 3.74], [9.96, 0.7, 3.27], [5.2, 3.48, 9.01], [11.1, 3.84, 6.63], [5.29, 7.05, 5.63], [5.64, 6.37, 8.13], [2.64, 3.42, 4.72], [0.96, 5.03, 2.15], [1.42, 8.33, 10.52], [8.45, 5.81, 9.63], [5.27, 8.4, 10.0], [4.25, 1.56, 7.17], [4.49, 8.63, 7.55], [8.71, 10.01, 4.47], [4.71, 4.53, 6.3], [10.14, 1.2, 9.15], [11.18, 10.1, 9.17], [3.08, 5.9, 3.45], [2.1, 10.3, 2.95], [0.88, 5.44, 4.73], [10.62, 9.51, 2.7], [3.16, 6.84, 0.8], [3.14, 3.89, 10.58], [10.43, 7.59, 9.36], [8.61, 7.39, 4.99], [6.56, 10.36, 8.72], [10.4, 4.19, 9.06], [1.7, 0.97, 5.18], [10.24, 3.06, 2.07], [4.13, 8.24, 2.77], [9.38, 6.36, 7.25], [7.22, 5.36, 6.18], [0.81, 9.7, 5.23], [1.3, 8.26, 7.88], [2.7, 0.1, 0.7], [8.94, 3.16, 10.86], [5.54, 10.4, 2.5], [7.59, 4.65, 1.87], [3.74, 1.24, 2.84], [4.26, 10.9, 9.75], [6.36, 10.44, 0.08], [10.71, 0.93, 0.74], [2.39, 10.72, 7.19], [7.99, 8.19, 8.62], [1.22, 5.75, 10.69], [5.24, 3.56, 2.54], [0.65, 3.08, 10.91], [0.79, 5.88, 7.94]], "Si": [[1.22, 10.96, 6.12], [6.77, 10.96, 1.58], [5.65, 10.0, 10.0], [10.38, 11.17, 8.25], [3.94, 6.77, 2.21], [2.53, 0.37, 2.29], [9.08, 7.02, 8.7], [1.36, 6.06, 3.28], [7.78, 8.77, 4.87], [4.73, 3.41, 10.56], [5.22, 9.18, 3.48], [9.4, 10.44, 3.05], [0.34, 4.38, 8.03], [5.29, 8.64, 6.15], [2.0, 2.94, 9.91], [9.38, 4.63, 10.19], [7.67, 9.58, 7.83], [3.56, 0.79, 10.8], [5.74, 5.84, 6.6], [8.67, 6.02, 5.83], [4.65, 7.52, 8.77], [2.07, 6.83, 7.75], [11.0, 4.32, 5.11], [10.8, 1.56, 2.21], [1.57, 2.28, 4.32], [0.45, 8.59, 9.24], [2.28, 6.93, 10.67], [5.99, 4.67, 1.68]]}}, "density": {"method": "The volume that VASP's r²SCAN+rVV10 gave after the learned potential's quench.", "known_error": "It was 4% from the measured density (root mean square) in 45 oxide glasses and dense films.", "g_per_cm3": 2.38}, "thermal_conductivity": {"method": "Calculated by the harmonic theory of Allen and Feldman, in r²SCAN+rVV10 without spin, by our plane-wave PAW DFT code. That relaxed the cell's atoms again at its volume, to 0.003 eV/Å, and found its force constants by perturbation theory, at 500 eV and Γ. They were interpolated to 4×4×4 wavevectors, with the long-ranged forces of the Born charges. A mode's diffusivity sums its couplings to the others by the heat flux, and we gave that sum's delta function a Gaussian's standard deviation of 1.5 meV, which is four spacings of the lower half of the modes. The modes have Bose–Einstein statistics, and the structure is frozen at every temperature. Anharmonicity, the long free paths of sound waves, any electrons' heat and a film's interfaces are left out.", "known_error": "It usually reads low, and it failed its check on films. For about 55 bulk oxide glasses at room temperature, it gave a median 0.8 of the measured value, and 0.65 to 1.1 for eight in ten. About a quarter of those were measured as diffusivities, which we multiplied by our own heat capacities. For 19 oxide and nitride films the median was 0.8 too, but that range was 0.5 to 1.6, and it predicted the changes between one laboratory's films no better than assuming none. In–Zn and In–Ga–Zn oxides read 0.45 to 0.75, and no oxide of Hf or Zr could be checked. Other temperatures are nearly unchecked, and the cold values can be much lower still, as Si₃N₄'s was at 100 K.", "at_300_k_w_per_m_k": 0.869, "along_x_y_and_z_at_300_k_w_per_m_k": [0.905, 0.796, 0.906], "by_temperature_w_per_m_k": {"100 K": 0.402, "150 K": 0.578, "200 K": 0.704, "250 K": 0.798, "300 K": 0.869, "400 K": 0.967, "500 K": 1.03, "600 K": 1.07}}, "dielectric_response": {"method": "Perturbation theory in r²SCAN+rVV10 by our DFT code, on a shifted 2×2×2 mesh, with the ions' part from the harmonic modes at Γ. One soft mode can dominate that part in a cell.", "known_error": "These weren't themselves checked against measurements. In 356 oxide cells both constants were a median 2% above those of a method in VASP, whose static constant erred by about 25% against measured oxides. That one was 1.6 to 1.8 times too high for five of nine films with much La or Zr, and only 0.4 to 0.6 of the four highest measured constants, those of Nb₂O₅, SrTa₂O₆, LaLuO₃ and a bismuth borate.", "electronic_dielectric_constant": 2.32, "static_dielectric_constant": 4.68, "mean_born_charges_e": {"Al": 2.64, "N": -1.92, "O": -1.64, "Si": 3.15}}, "run_times": ["r²SCAN+rVV10 relaxation, perturbation theory with a field and Allen–Feldman sums in our DFT code (102 atoms): 414 s on 16 vCPUs (AMD EPYC)."]}